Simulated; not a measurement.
{"formula": "CoNi2Pt", "space_group": "I-4m2", "property": "orbital make-up of the electronic states", "method": {"name": "r²SCAN, with Löwdin's projections of the states", "program": "our DFT code", "known_error": "In our tests on 61 crystals, our DFT code and VASP agreed within 0.05 eV on a centre and 1 point on a share nine times in ten, but another choice of orbitals often changes a share by 10 to 60% of itself, and typically moves a centre by 0.1 eV, or by 0.3 for an early metal's d and 0.7 for a metal's p."}, "notes": ["Our DFT code projects the states on free atoms' orbitals, made orthogonal by Löwdin's method, and our own script averages over energy, so counts and shares are approximate.", "A shell's centre is the mean energy of the middle 80% of its filled states, over all its element's atoms, and its marks are the means around their 10% and 90% points. Its count includes its share of the bonds, so a formally empty shell has one too.", "Energies are from the Fermi level, and states are counted down to −12 eV. A shell may have gaps between its marks, so its centre is a mean and needn't be a level. Weight in a distant band can pull a mark far out, and the centre too.", "Densities of states are of both spins, and are converged to about 5%, except beside narrow peaks and in dips. Those at the Fermi level are averaged over about 0.1 eV, so beside a steep edge they take in its tail.", "The rest of the states lies in shells that aren't named, such as most elements' outer s, or in no orbital, as between the atoms. Most metals' empty p shells aren't projected on, so their neighbours' counts and shares take in part of that weight.", "These states are calculated without spin–orbit coupling, which would split Pt 5d.", "The remaining notes are on the crystal's structure and ground state.", "r²SCAN puts the magnetic metals Cr, Fe and Co too low in energy beside many of their compounds, so one that has been made can seem unstable, most of all where that element is among its competing phases.", "r²SCAN can give a metal moments that are too large, or that the real one lacks, and can choose the wrong order."], "structure": {"cell": {"a": 3.635, "c": 7.239}, "sites": [["Co", "2a", 0, 0, 0], ["Ni", "2b", 0, 0, 0.5], ["Ni", "2c", 0, 0.5, 0.25], ["Pt", "2d", 0, 0.5, 0.75]], "relaxed_in": "r²SCAN", "starting_structure": "a calculated one from the Alexandria database"}, "values": {"filled_shells": {"Co 3d": {"electrons_per_atom": 7.7, "centre_eV": -2.69, "lower_mark_eV": -5.1, "upper_mark_eV": -0.6}, "Ni 3d": {"electrons_per_atom": 8.8, "centre_eV": -2.19, "lower_mark_eV": -4.5, "upper_mark_eV": -0.8}, "Pt 5d": {"electrons_per_atom": 9.0, "centre_eV": -4.1, "lower_mark_eV": -5.9, "upper_mark_eV": -1.2}}, "states_at_the_fermi_level_per_eV_per_atom": 1.01, "mean_states_per_eV_per_atom_in_ranges_from_the_fermi_level": {"−1.5 to 0 eV": 1.52, "−0.3 to 0 eV": 1.05, "0 to 0.3 eV": 0.94, "0 to 1.5 eV": 0.79}, "shares_at_the_fermi_level_percent": {"Ni 3d": 54, "Co 3d": 27, "Pt 5d": 9, "the rest": 10}, "states_at_the_fermi_level_per_eV_per_atom_of_its_element": {"Co 3d": 1.1, "Ni 3d": 1.09, "Pt 5d": 0.37}}, "ground_state": {"method": "r²SCAN", "program": "our DFT code", "energy_above_hull_meV_per_atom": 19, "magnetic_order": "ferromagnetic"}, "notes_on_the_results": {"notes": ["Within 1.5 eV of the Fermi level the density of states, per eV and atom and averaged over about 0.1 eV, is highest (2.43) at −1.05 eV. Within 1.5 eV of the Fermi level it is lowest (0.32) at the upper end of that range."]}, "run_times": {"this_property": ["Our DFT code, r²SCAN single point with density of states (4 atoms, 11×11×11 k-mesh, 20×20×20 k-mesh for the density of states, spin-polarised): 36 s on 16 vCPUs (AMD EPYC)."]}}